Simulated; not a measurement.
{"material": "Si₀.₅₃₁₂₅Ge₀.₄₆₈₇₅/Si₀.₈₇₅Sn₀.₁₂₅ on Si₀.₂₅Ge₀.₇₅(110)", "family": "junctions of silicon, germanium and tin", "design": {"substrate": "Si0.25Ge0.75", "face": "110", "first": "Si0.53125Ge0.46875", "second": "Si0.875Sn0.125"}, "junction": "Si₀.₅₃₁₂₅Ge₀.₄₆₈₇₅/Si₀.₈₇₅Sn₀.₁₂₅ on Si₀.₂₅Ge₀.₇₅(110)", "substrate": "Si0.25Ge0.75", "face": "110", "method": "VASP. Each layer is strained to the substrate's lattice and relaxed in r²SCAN+rVV10. Its band edges are HSE06's, plus the shift that spin–orbit coupling gives the valence edge in r²SCAN. A superlattice of the two, relaxed in r²SCAN, lines them up. An alloy's conduction edge is the centre of its lowest unfolded valley. Its valence edge comes from the centre of its cell's three top levels, split again by the standard three-band formula, with its parents' calculated splitting under this strain and the cell's own strength of spin–orbit coupling.", "check_against_measurements": {"summary": "Against 19 measured junctions on (001), the barrier for holes missed by 0.10 eV on average, which passed narrowly. Most were measured by only one laboratory each, 17 have pure silicon as one side, and only three differ in tin, by up to 10%. The four barriers for electrons all join silicon to alloys with at most 35% germanium, so those in germanium-rich or tin alloys are unchecked, as are junctions of germanium with its tin alloys, the (110) face and the gaps.", "properties": {"barrier for holes": {"bar": "met", "least_change_taken_as_resolved": "0.2 eV"}, "barrier for electrons": {"bar": "missed, with only four measured junctions against the six needed, though those were 0.05 eV off on average", "least_change_taken_as_resolved": "0.2 eV"}}}, "limits": "The atoms are at rest and the interfaces abrupt. Each layer is taken as coherent and uniform, whether or not it could be grown so. This method's gaps are mostly too small, by up to about 0.3 eV in cubic III–V compounds, 0.5 in cubic II–VI ones and 0.9 in ZnO, so it can close a narrow gap that is really open. Against the centre of the top levels in cells of 256 atoms, in r²SCAN without spin–orbit coupling, an alloy's valence edge was mostly within 0.04 eV, but up to 0.12 too low in alloys of very unlike anions, whose highest, partly localised level lay up to 0.18 above it. The small cell also mixes the valleys, so the conduction edge can lie 0.3 eV above the cell's lowest level, and is then uncertain by about 0.1.", "definition": "A barrier is the step in energy that a carrier meets in passing from the first layer into the second, as the mean of the superlattice's two interfaces. For electrons it is the second layer's conduction edge less the first's, and for holes the first layer's valence edge less the second's.", "barriers_eV": {"HSE06": {"electrons": -0.176, "holes": 0.087}, "HSE06 with spin–orbit coupling": {"electrons": -0.176, "holes": 0.066}}, "alignment_as_calculated": "of type II, with electrons in the second layer and holes in the first, whose edges lie 0.78 eV apart, though its smaller barrier is near enough to zero for the method's error to change the type", "first_layer": {"material": "Si0.53125Ge0.46875", "cell": "one special quasirandom structure of 32 atoms", "unstrained_a_by_Vegards_law_A": 5.534, "mean_strain_in_plane_percent": 1.12, "strain_along_growth_axis_percent": -0.72, "mean_tensile_stress_in_plane_GPa": 2.5, "mean_bond_lengths_A": {"Ge–Ge": 2.451, "Si–Ge": 2.411, "Si–Si": 2.372}, "band_gap_eV": {"HSE06": 0.982, "HSE06 with spin–orbit coupling": 0.955}, "HSE06_valleys_above_conduction_edge_eV": {"Δ": [0.0, 0.0, 0.03], "X": [0.13, 0.14, 0.07], "L": [0.25, 0.29, 0.49, 0.48], "Γ": [1.32]}, "splitting_of_top_two_valence_bands_from_its_parents_under_this_strain_eV": 0.109, "small_cells_own_highest_level_above_the_valence_edge_eV": 0.014, "structure_before_relaxing": {"cell_A": [[7.914, 0.0, 0.0], [0.0, 11.192, 0.0], [0.0, 0.0, 7.774]], "symbols": ["Ge", "Si", "Si", "Ge", "Si", "Ge", "Si", "Si", "Ge", "Si", "Ge", "Si", "Si", "Ge", "Ge", "Ge", "Ge", "Si", "Si", "Si", "Si", "Ge", "Si", "Ge", "Si", "Si", "Ge", "Ge", "Si", "Ge", "Ge", "Si"], "positions_A": [[0.0, 0.0, 0.972], [0.0, 1.399, 2.915], [1.978, 2.798, 2.915], [1.978, 4.197, 0.972], [0.0, 0.0, 4.859], [0.0, 1.399, 6.802], [1.978, 2.798, 6.802], [1.978, 4.197, 4.859], [0.0, 5.596, 0.972], [0.0, 6.995, 2.915], [1.978, 8.394, 2.915], [1.978, 9.793, 0.972], [0.0, 5.596, 4.859], [0.0, 6.995, 6.802], [1.978, 8.394, 6.802], [1.978, 9.793, 4.859], [3.957, 0.0, 0.972], [3.957, 1.399, 2.915], [5.935, 2.798, 2.915], [5.935, 4.197, 0.972], [3.957, 0.0, 4.859], [3.957, 1.399, 6.802], [5.935, 2.798, 6.802], [5.935, 4.197, 4.859], [3.957, 5.596, 0.972], [3.957, 6.995, 2.915], [5.935, 8.394, 2.915], [5.935, 9.793, 0.972], [3.957, 5.596, 4.859], [3.957, 6.995, 6.802], [5.935, 8.394, 6.802], [5.935, 9.793, 4.859]]}, "structure_after_relaxing": {"cell_A": [[7.914, 0.0, 0.0], [0.0, 11.192, 0.0], [0.0, 0.0, 7.77]], "symbols": ["Ge", "Si", "Si", "Ge", "Si", "Ge", "Si", "Si", "Ge", "Si", "Ge", "Si", "Si", "Ge", "Ge", "Ge", "Ge", "Si", "Si", "Si", "Si", "Ge", "Si", "Ge", "Si", "Si", "Ge", "Ge", "Si", "Ge", "Ge", "Si"], "positions_A": [[0.031, 0.015, 1.001], [-0.001, 1.435, 2.939], [1.982, 2.77, 2.955], [2.005, 4.17, 0.987], [-0.029, 0.019, 4.826], [-0.001, 1.44, 6.771], [1.982, 2.825, 6.759], [1.979, 4.203, 4.84], [-0.03, 5.566, 1.003], [0.001, 6.974, 2.944], [1.983, 8.352, 2.896], [1.979, 9.796, 0.988], [0.029, 5.57, 4.827], [0.001, 6.977, 6.77], [1.984, 8.412, 6.815], [1.982, 9.851, 4.837], [3.926, 0.015, 1.001], [3.957, 1.43, 2.943], [5.931, 2.771, 2.899], [5.909, 4.17, 0.988], [3.986, 0.017, 4.825], [3.957, 1.434, 6.767], [5.931, 2.825, 6.816], [5.935, 4.206, 4.842], [3.986, 5.567, 1.002], [3.957, 6.952, 2.919], [5.932, 8.351, 2.957], [5.935, 9.797, 0.988], [3.929, 5.568, 4.827], [3.957, 6.953, 6.795], [5.931, 8.411, 6.756], [5.932, 9.847, 4.837]]}}, "second_layer": {"material": "Si0.875Sn0.125", "cell": "one special quasirandom structure of 32 atoms", "unstrained_a_by_Vegards_law_A": 5.569, "mean_strain_in_plane_percent": 0.48, "strain_along_growth_axis_percent": -0.29, "mean_tensile_stress_in_plane_GPa": 1.2, "mean_bond_lengths_A": {"Si–Si": 2.379, "Si–Sn": 2.541, "Sn–Sn": 2.701}, "band_gap_eV": {"HSE06": 0.894, "HSE06 with spin–orbit coupling": 0.845}, "HSE06_valleys_above_conduction_edge_eV": {"Δ": [0.04, 0.04, 0.0], "X": [0.08, 0.13, 0.02], "L": [0.72, 0.7, 0.81, 0.79], "Γ": [1.72]}, "splitting_of_top_two_valence_bands_from_its_parents_under_this_strain_eV": 0.044, "small_cells_own_highest_level_above_the_valence_edge_eV": 0.041, "structure_before_relaxing": {"cell_A": [[7.914, 0.0, 0.0], [0.0, 11.192, 0.0], [0.0, 0.0, 7.853]], "symbols": ["Si", "Si", "Si", "Si", "Si", "Si", "Si", "Sn", "Si", "Si", "Si", "Si", "Si", "Sn", "Si", "Sn", "Si", "Si", "Si", "Si", "Si", "Si", "Si", "Si", "Si", "Si", "Si", "Si", "Si", "Si", "Sn", "Si"], "positions_A": [[0.0, 0.0, 0.982], [0.0, 1.399, 2.945], [1.978, 2.798, 2.945], [1.978, 4.197, 0.982], [0.0, 0.0, 4.908], [0.0, 1.399, 6.871], [1.978, 2.798, 6.871], [1.978, 4.197, 4.908], [0.0, 5.596, 0.982], [0.0, 6.995, 2.945], [1.978, 8.394, 2.945], [1.978, 9.793, 0.982], [0.0, 5.596, 4.908], [0.0, 6.995, 6.871], [1.978, 8.394, 6.871], [1.978, 9.793, 4.908], [3.957, 0.0, 0.982], [3.957, 1.399, 2.945], [5.935, 2.798, 2.945], [5.935, 4.197, 0.982], [3.957, 0.0, 4.908], [3.957, 1.399, 6.871], [5.935, 2.798, 6.871], [5.935, 4.197, 4.908], [3.957, 5.596, 0.982], [3.957, 6.995, 2.945], [5.935, 8.394, 2.945], [5.935, 9.793, 0.982], [3.957, 5.596, 4.908], [3.957, 6.995, 6.871], [5.935, 8.394, 6.871], [5.935, 9.793, 4.908]]}, "structure_after_relaxing": {"cell_A": [[7.914, 0.0, 0.0], [0.0, 11.192, 0.0], [0.0, 0.0, 7.853]], "symbols": ["Si", "Si", "Si", "Si", "Si", "Si", "Si", "Sn", "Si", "Si", "Si", "Si", "Si", "Sn", "Si", "Sn", "Si", "Si", "Si", "Si", "Si", "Si", "Si", "Si", "Si", "Si", "Si", "Si", "Si", "Si", "Sn", "Si"], "positions_A": [[0.003, -0.002, 1.004], [-0.017, 1.429, 2.908], [1.992, 2.673, 2.832], [1.993, 4.136, 1.022], [-0.086, 0.126, 4.889], [-0.037, 1.403, 6.91], [1.975, 2.7, 6.986], [1.989, 4.151, 4.875], [-0.008, 5.435, 1.113], [-0.041, 6.991, 2.894], [1.976, 8.286, 2.836], [2.006, 9.804, 1.012], [-0.115, 5.569, 4.763], [0.068, 6.899, 6.904], [2.105, 8.379, 6.995], [1.999, 9.814, 4.893], [3.967, 0.021, 1.024], [3.97, 1.429, 2.909], [5.911, 2.796, 2.923], [5.916, 4.166, 1.003], [4.05, 0.15, 4.873], [3.992, 1.405, 6.911], [5.934, 2.823, 6.894], [5.905, 4.18, 4.886], [3.963, 5.535, 1.009], [3.99, 7.0, 2.91], [5.932, 8.429, 2.915], [5.928, 9.923, 1.113], [4.047, 5.667, 4.893], [3.904, 6.899, 6.916], [5.832, 8.534, 6.876], [5.924, 9.937, 4.763]]}}, "superlattice_before_relaxing": {"cell_A": [[7.914, 0.0, 0.0], [0.0, 11.192, 0.0], [0.0, 0.0, 31.246]], "symbols": ["Ge", "Si", "Si", "Ge", "Si", "Ge", "Si", "Si", "Ge", "Si", "Ge", "Si", "Si", "Ge", "Ge", "Ge", "Ge", "Si", "Si", "Si", "Si", "Ge", "Si", "Ge", "Si", "Si", "Ge", "Ge", "Si", "Ge", "Ge", "Si", "Ge", "Si", "Si", "Ge", "Si", "Ge", "Si", "Si", "Ge", "Si", "Ge", "Si", "Si", "Ge", "Ge", "Ge", "Ge", "Si", "Si", "Si", "Si", "Ge", "Si", "Ge", "Si", "Si", "Ge", "Ge", "Si", "Ge", "Ge", "Si", "Si", "Si", "Si", "Si", "Si", "Si", "Si", "Sn", "Si", "Si", "Si", "Si", "Si", "Sn", "Si", "Sn", "Si", "Si", "Si", "Si", "Si", "Si", "Si", "Si", "Si", "Si", "Si", "Si", "Si", "Si", "Sn", "Si", "Si", "Si", "Si", "Si", "Si", "Si", "Si", "Sn", "Si", "Si", "Si", "Si", "Si", "Sn", "Si", "Sn", "Si", "Si", "Si", "Si", "Si", "Si", "Si", "Si", "Si", "Si", "Si", "Si", "Si", "Si", "Sn", "Si"], "positions_A": [[0.031, 0.015, 1.001], [7.913, 1.435, 2.939], [1.982, 2.77, 2.955], [2.005, 4.17, 0.987], [7.885, 0.019, 4.826], [7.913, 1.44, 6.771], [1.982, 2.825, 6.759], [1.979, 4.203, 4.84], [7.884, 5.566, 1.003], [0.001, 6.974, 2.944], [1.983, 8.352, 2.896], [1.979, 9.796, 0.988], [0.029, 5.57, 4.827], [0.001, 6.977, 6.77], [1.984, 8.412, 6.815], [1.982, 9.851, 4.837], [3.926, 0.015, 1.001], [3.957, 1.43, 2.943], [5.931, 2.771, 2.899], [5.909, 4.17, 0.988], [3.986, 0.017, 4.825], [3.957, 1.434, 6.767], [5.931, 2.825, 6.816], [5.935, 4.206, 4.842], [3.986, 5.567, 1.002], [3.957, 6.952, 2.919], [5.932, 8.351, 2.957], [5.935, 9.797, 0.988], [3.929, 5.568, 4.827], [3.957, 6.953, 6.795], [5.931, 8.411, 6.756], [5.932, 9.847, 4.837], [0.031, 0.015, 8.77], [7.913, 1.435, 10.708], [1.982, 2.77, 10.724], [2.005, 4.17, 8.757], [7.885, 0.019, 12.595], [7.913, 1.44, 14.541], [1.982, 2.825, 14.529], [1.979, 4.203, 12.61], [7.884, 5.566, 8.773], [0.001, 6.974, 10.713], [1.983, 8.352, 10.666], [1.979, 9.796, 8.758], [0.029, 5.57, 12.597], [0.001, 6.977, 14.539], [1.984, 8.412, 14.585], [1.982, 9.851, 12.607], [3.926, 0.015, 8.771], [3.957, 1.43, 10.713], [5.931, 2.771, 10.669], [5.909, 4.17, 8.758], [3.986, 0.017, 12.595], [3.957, 1.434, 14.536], [5.931, 2.825, 14.585], [5.935, 4.206, 12.611], [3.986, 5.567, 8.772], [3.957, 6.952, 10.689], [5.932, 8.351, 10.726], [5.935, 9.797, 8.757], [3.929, 5.568, 12.597], [3.957, 6.953, 14.565], [5.931, 8.411, 14.525], [5.932, 9.847, 12.607], [0.003, 11.19, 16.543], [7.897, 1.429, 18.448], [1.992, 2.673, 18.371], [1.993, 4.136, 16.561], [7.828, 0.126, 20.428], [7.877, 1.403, 22.45], [1.975, 2.7, 22.525], [1.989, 4.151, 20.414], [7.906, 5.435, 16.652], [7.873, 6.991, 18.433], [1.976, 8.286, 18.376], [2.006, 9.804, 16.551], [7.798, 5.569, 20.302], [0.068, 6.899, 22.444], [2.105, 8.379, 22.535], [1.999, 9.814, 20.433], [3.967, 0.021, 16.564], [3.97, 1.429, 18.448], [5.911, 2.796, 18.463], [5.916, 4.166, 16.542], [4.05, 0.15, 20.412], [3.992, 1.405, 22.451], [5.934, 2.823, 22.434], [5.905, 4.18, 20.425], [3.963, 5.535, 16.548], [3.99, 7.0, 18.45], [5.932, 8.429, 18.454], [5.928, 9.923, 16.652], [4.047, 5.667, 20.432], [3.904, 6.899, 22.455], [5.832, 8.534, 22.415], [5.924, 9.937, 20.302], [0.003, 11.19, 24.396], [7.897, 1.429, 26.301], [1.992, 2.673, 26.224], [1.993, 4.136, 24.414], [7.828, 0.126, 28.281], [7.877, 1.403, 30.303], [1.975, 2.7, 30.378], [1.989, 4.151, 28.267], [7.906, 5.435, 24.505], [7.873, 6.991, 26.286], [1.976, 8.286, 26.229], [2.006, 9.804, 24.404], [7.798, 5.569, 28.155], [0.068, 6.899, 30.297], [2.105, 8.379, 30.388], [1.999, 9.814, 28.286], [3.967, 0.021, 24.417], [3.97, 1.429, 26.301], [5.911, 2.796, 26.316], [5.916, 4.166, 24.395], [4.05, 0.15, 28.265], [3.992, 1.405, 30.304], [5.934, 2.823, 30.287], [5.905, 4.18, 28.278], [3.963, 5.535, 24.401], [3.99, 7.0, 26.303], [5.932, 8.429, 26.307], [5.928, 9.923, 24.505], [4.047, 5.667, 28.285], [3.904, 6.899, 30.308], [5.832, 8.534, 30.268], [5.924, 9.937, 28.155]]}, "superlattice_after_relaxing": {"cell_A": [[7.914, 0.0, 0.0], [0.0, 11.192, 0.0], [0.0, 0.0, 31.246]], "symbols": ["Ge", "Si", "Si", "Ge", "Si", "Ge", "Si", "Si", "Ge", "Si", "Ge", "Si", "Si", "Ge", "Ge", "Ge", "Ge", "Si", "Si", "Si", "Si", "Ge", "Si", "Ge", "Si", "Si", "Ge", "Ge", "Si", "Ge", "Ge", "Si", "Ge", "Si", "Si", "Ge", "Si", "Ge", "Si", "Si", "Ge", "Si", "Ge", "Si", "Si", "Ge", "Ge", "Ge", "Ge", "Si", "Si", "Si", "Si", "Ge", "Si", "Ge", "Si", "Si", "Ge", "Ge", "Si", "Ge", "Ge", "Si", "Si", "Si", "Si", "Si", "Si", "Si", "Si", "Sn", "Si", "Si", "Si", "Si", "Si", "Sn", "Si", "Sn", "Si", "Si", "Si", "Si", "Si", "Si", "Si", "Si", "Si", "Si", "Si", "Si", "Si", "Si", "Sn", "Si", "Si", "Si", "Si", "Si", "Si", "Si", "Si", "Sn", "Si", "Si", "Si", "Si", "Si", "Sn", "Si", "Sn", "Si", "Si", "Si", "Si", "Si", "Si", "Si", "Si", "Si", "Si", "Si", "Si", "Si", "Si", "Sn", "Si"], "positions_A": [[0.052, 0.04, 0.968], [7.934, 1.428, 2.946], [1.994, 2.759, 3.045], [2.029, 4.082, 1.053], [7.885, 0.002, 4.836], [7.915, 1.43, 6.788], [1.986, 2.816, 6.795], [1.981, 4.213, 4.895], [7.893, 5.431, 1.128], [0.013, 6.954, 2.977], [1.988, 8.355, 2.9], [2.017, 9.794, 0.973], [0.031, 5.575, 4.877], [0.0, 6.967, 6.822], [1.985, 8.399, 6.846], [1.981, 9.829, 4.863], [3.925, 0.086, 1.007], [3.945, 1.426, 2.996], [5.925, 2.739, 2.917], [5.892, 4.12, 0.997], [3.991, -0.015, 4.854], [3.96, 1.42, 6.791], [5.932, 2.817, 6.832], [5.943, 4.197, 4.852], [3.98, 5.533, 0.984], [3.954, 6.937, 2.909], [5.936, 8.333, 2.996], [5.927, 9.91, 1.137], [3.935, 5.566, 4.838], [3.964, 6.944, 6.817], [5.935, 8.403, 6.81], [5.938, 9.818, 4.884], [0.033, 0.011, 8.802], [7.912, 1.433, 10.745], [1.983, 2.763, 10.756], [2.008, 4.156, 8.792], [7.885, 0.023, 12.639], [7.917, 1.411, 14.623], [1.975, 2.84, 14.579], [1.978, 4.187, 12.639], [7.883, 5.551, 8.814], [-0.002, 6.961, 10.751], [1.982, 8.341, 10.695], [1.98, 9.788, 8.787], [0.027, 5.556, 12.632], [0.002, 6.964, 14.574], [1.972, 8.426, 14.612], [1.979, 9.85, 12.63], [3.926, 0.011, 8.809], [3.957, 1.425, 10.754], [5.929, 2.765, 10.699], [5.908, 4.156, 8.782], [3.982, 0.021, 12.645], [3.945, 1.412, 14.62], [5.931, 2.802, 14.634], [5.933, 4.185, 12.654], [3.988, 5.555, 8.797], [3.959, 6.938, 10.721], [5.931, 8.346, 10.771], [5.936, 9.793, 8.804], [3.926, 5.559, 12.636], [3.946, 6.966, 14.597], [5.934, 8.415, 14.573], [5.931, 9.846, 12.65], [-0.018, 11.161, 16.575], [7.877, 1.435, 18.437], [1.979, 2.681, 18.271], [1.971, 4.223, 16.496], [7.825, 0.145, 20.416], [7.875, 1.415, 22.431], [1.973, 2.71, 22.489], [1.993, 4.132, 20.351], [7.892, 5.57, 16.527], [7.861, 7.009, 18.402], [1.972, 8.282, 18.372], [1.97, 9.808, 16.57], [7.801, 5.556, 20.248], [0.071, 6.905, 22.386], [2.106, 8.391, 22.507], [1.999, 9.835, 20.409], [3.963, -0.044, 16.557], [3.98, 1.436, 18.394], [5.917, 2.826, 18.441], [5.933, 4.214, 16.53], [4.043, 0.186, 20.38], [3.99, 1.419, 22.424], [5.933, 2.832, 22.415], [5.9, 4.184, 20.411], [3.968, 5.565, 16.566], [3.992, 7.01, 18.459], [5.926, 8.442, 18.42], [5.932, 9.811, 16.516], [4.041, 5.666, 20.422], [3.899, 6.906, 22.434], [5.832, 8.541, 22.357], [5.915, 9.97, 20.252], [0.001, 11.196, 24.364], [7.898, 1.433, 26.263], [1.991, 2.685, 26.191], [1.991, 4.15, 24.378], [7.826, 0.125, 28.235], [7.874, 1.43, 30.225], [1.983, 2.686, 30.328], [1.991, 4.17, 28.238], [7.906, 5.453, 24.463], [7.876, 7.002, 26.25], [1.977, 8.298, 26.201], [2.005, 9.814, 24.377], [7.8, 5.584, 28.123], [0.063, 6.912, 30.272], [2.119, 8.363, 30.367], [2.001, 9.813, 28.268], [3.967, 0.027, 24.378], [3.97, 1.439, 26.258], [5.914, 2.804, 26.283], [5.918, 4.179, 24.369], [4.052, 0.15, 28.212], [4.001, 1.429, 30.223], [5.934, 2.845, 30.238], [5.909, 4.197, 28.237], [3.962, 5.545, 24.377], [3.99, 7.013, 26.271], [5.933, 8.435, 26.265], [5.928, 9.925, 24.458], [4.051, 5.677, 28.246], [3.917, 6.886, 30.279], [5.827, 8.542, 30.233], [5.923, 9.941, 28.113]]}, "run_times": ["r²SCAN+rVV10 relaxation of a strained layer in VASP, 2 runs (32 atoms): 898 to 972 s each on 16 vCPUs (AMD EPYC, Intel Xeon).", "r²SCAN and HSE06 levels of a strained layer in VASP, 2 runs (32 atoms): 781 to 1,793 s each on 16 vCPUs (AMD EPYC).", "r²SCAN levels of a strained layer, without and with spin–orbit coupling, in VASP, 2 runs (32 atoms): 462 to 751 s each on 16 vCPUs (AMD EPYC).", "r²SCAN relaxation of the superlattice in VASP (128 atoms): 1,210 s on 60 vCPUs (AMD EPYC)."]}